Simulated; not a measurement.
{"series": "recombinative desorption, as the cover of the other sites changes (reaction: H* + H* → H₂(g); crystal: Si₀.₅Ge₀.₅; face: (001)-2×1; strain: that of growth on Si; at neighbouring atoms of two dimers in one row (Ge–H and Ge–H))", "what_changes": "the cover of the other sites", "about": "These values are gathered from the members' own records, and the series may have further members that aren't given here. A pair of members is compared in the methods that have both. The methods disagree on it if two put it in opposite orders, each by more than any stated margin, and it's otherwise too close to tell if one is within that margin. Signs are counted likewise. A percentage is null where the mean size is within the margin. Agreement between methods doesn't show that they're right.", "quantities": [{"quantity": "the largest rise on the whole way from the reactants to the products, any desorption included, in eV", "methods_and_checks": ["Plane-wave PAW DFT on slabs in the DFT code, with no zero-point terms. A learned potential proposed the structures, r²SCAN+rVV10 converged them, and any other method is a single point on those. This sort of step missed our check against measurements. Against 6 measured barriers to the desorption of H₂ from Si, Ge and diamond, and of HCl and HBr from Ge, with zero-point terms added and the lowest of our mechanisms for each, r²SCAN+rVV10 was off by 0.33 eV on average (15% of their mean size), and too high in 4. On the same structures the error was 0.34 eV (15%) in HSE06-D3(BJ), 0.43 eV (19%) in rev-vdW-DF2, 0.49 eV (21%) in RPBE. Of 8 differences over 0.3 eV between those cases, r²SCAN+rVV10 had the right sign in 8, and was off by 0.63 eV (39%) on average. Most of the references rest on desorption peaks with an assumed prefactor, and are uncertain by about 15%. The largest misses, on diamond, are each for one mechanism. RPBE has no dispersion term, so can put a state that dispersion binds, as it does a large adsorbed molecule, far too high. The methods' agreement is therefore also counted without it."], "members": [{"member": "H", "note": "No saddle was found.", "r²SCAN+rVV10": 1.75, "HSE06-D3(BJ)": 1.81, "rev-vdW-DF2": 1.56, "RPBE": 1.42}, {"member": "none", "note": "Its own record lists a doubt.", "r²SCAN+rVV10": 1.42, "HSE06-D3(BJ)": 1.49, "rev-vdW-DF2": 1.19, "RPBE": 1.21}], "agreement": {"margin": 0.03, "all methods but RPBE": {"on_each_member's_sign": {"agree": 2, "disagree": 0}, "on_each_pair's_order": {"agree": 1, "disagree": 0}}, "all methods": {"on_each_member's_sign": {"agree": 2, "disagree": 0}, "on_each_pair's_order": {"agree": 1, "disagree": 0}}, "HSE06-D3(BJ) against r²SCAN+rVV10": {"on_each_member's_sign": {"agree": 2, "disagree": 0}, "on_each_pair's_order": {"agree": 1, "disagree": 0}, "mean_difference": 0.065, "mean_absolute_difference_as_percent_of_the_mean_size": 4.1, "mean_absolute_difference_in_changes_between_members_as_percent_of_their_mean_size": 3.0}, "rev-vdW-DF2 against r²SCAN+rVV10": {"on_each_member's_sign": {"agree": 2, "disagree": 0}, "on_each_pair's_order": {"agree": 1, "disagree": 0}, "mean_difference": -0.21, "mean_absolute_difference_as_percent_of_the_mean_size": 13.2, "mean_absolute_difference_in_changes_between_members_as_percent_of_their_mean_size": 12.1}, "RPBE against r²SCAN+rVV10": {"on_each_member's_sign": {"agree": 2, "disagree": 0}, "on_each_pair's_order": {"agree": 1, "disagree": 0}, "mean_difference": -0.27, "mean_absolute_difference_as_percent_of_the_mean_size": 17.0, "mean_absolute_difference_in_changes_between_members_as_percent_of_their_mean_size": 36.4}}}, {"quantity": "the reaction energy, in eV", "methods_and_checks": ["Plane-wave PAW DFT on slabs in the DFT code, with no zero-point terms. A learned potential proposed the structures, r²SCAN+rVV10 converged them, and any other method is a single point on those. This sort of step missed our check against measurements. Against 6 measured barriers to the desorption of H₂ from Si, Ge and diamond, and of HCl and HBr from Ge, with zero-point terms added and the lowest of our mechanisms for each, r²SCAN+rVV10 was off by 0.33 eV on average (15% of their mean size), and too high in 4. On the same structures the error was 0.34 eV (15%) in HSE06-D3(BJ), 0.43 eV (19%) in rev-vdW-DF2, 0.49 eV (21%) in RPBE. Of 8 differences over 0.3 eV between those cases, r²SCAN+rVV10 had the right sign in 8, and was off by 0.63 eV (39%) on average. Most of the references rest on desorption peaks with an assumed prefactor, and are uncertain by about 15%. The largest misses, on diamond, are each for one mechanism. RPBE has no dispersion term, so can put a state that dispersion binds, as it does a large adsorbed molecule, far too high. The methods' agreement is therefore also counted without it."], "members": [{"member": "H", "r²SCAN+rVV10": 1.75, "HSE06-D3(BJ)": 1.81, "rev-vdW-DF2": 1.56, "RPBE": 1.42}, {"member": "none", "note": "Its own record lists a doubt.", "r²SCAN+rVV10": 1.0, "HSE06-D3(BJ)": 0.95, "rev-vdW-DF2": 0.64, "RPBE": 0.47}], "agreement": {"margin": 0.03, "all methods but RPBE": {"on_each_member's_sign": {"agree": 2, "disagree": 0}, "on_each_pair's_order": {"agree": 1, "disagree": 0}}, "all methods": {"on_each_member's_sign": {"agree": 2, "disagree": 0}, "on_each_pair's_order": {"agree": 1, "disagree": 0}}, "HSE06-D3(BJ) against r²SCAN+rVV10": {"on_each_member's_sign": {"agree": 2, "disagree": 0}, "on_each_pair's_order": {"agree": 1, "disagree": 0}, "mean_difference": 0.005, "mean_absolute_difference_as_percent_of_the_mean_size": 4.0, "mean_absolute_difference_in_changes_between_members_as_percent_of_their_mean_size": 14.7}, "rev-vdW-DF2 against r²SCAN+rVV10": {"on_each_member's_sign": {"agree": 2, "disagree": 0}, "on_each_pair's_order": {"agree": 1, "disagree": 0}, "mean_difference": -0.275, "mean_absolute_difference_as_percent_of_the_mean_size": 20.0, "mean_absolute_difference_in_changes_between_members_as_percent_of_their_mean_size": 22.7}, "RPBE against r²SCAN+rVV10": {"on_each_member's_sign": {"agree": 2, "disagree": 0}, "on_each_pair's_order": {"agree": 1, "disagree": 0}, "mean_difference": -0.43, "mean_absolute_difference_as_percent_of_the_mean_size": 31.3, "mean_absolute_difference_in_changes_between_members_as_percent_of_their_mean_size": 26.7}}}]}